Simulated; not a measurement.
{"formula": "Sc4NiGa12", "space_group": "Im-3m", "property": "orbital make-up of the electronic states", "method": {"name": "r²SCAN, with Löwdin's projections of the states", "program": "our DFT code", "known_error": "In our tests on 61 crystals, our DFT code and VASP agreed within 0.05 eV on a centre and 1 point on a share nine times in ten, but another choice of orbitals often changes a share by 10 to 60% of itself, and typically moves a centre by 0.1 eV, or by 0.3 for an early metal's d and 0.7 for a metal's p."}, "notes": ["Our DFT code projects the states on free atoms' orbitals, made orthogonal by Löwdin's method, and our own script averages over energy, so counts and shares are approximate.", "A shell's centre is the mean energy of the middle 80% of its filled states, over all its element's atoms, and its marks are the means around their 10% and 90% points. Its count includes its share of the bonds, so a formally empty shell has one too.", "Energies are from the Fermi level, and states are counted down to −12 eV, or −17 for Sc 3d, Ga 4s and Ga 4p. A shell may have gaps between its marks, so its centre is a mean and needn't be a level. Weight in a distant band can pull a mark far out, and the centre too.", "Densities of states are of both spins, and are converged to about 5%, except beside narrow peaks and in dips. Those at the Fermi level are averaged over about 0.1 eV, so beside a steep edge they take in its tail.", "The rest of the states lies in shells that aren't named, such as most elements' outer s, or in no orbital, as between the atoms. Most metals' empty p shells aren't projected on, so their neighbours' counts and shares take in part of that weight.", "The d shell of Sc is wide enough to take in part of the neighbours' states, so its weight in the filled states and at the Fermi level can be too high."], "structure": {"cell": {"a": 8.252}, "sites": [["Sc", "8c", 0.25, 0.25, 0.25], ["Ni", "2a", 0, 0, 0], ["Ga", "12d", 0.25, 0, 0.5], ["Ga", "12e", 0.2861, 0, 0]], "relaxed_in": "r²SCAN", "starting_structure": "a calculated one from the Alexandria database"}, "values": {"filled_shells": {"Sc 3d": {"electrons_per_atom": 2.0, "centre_eV": -2.38, "lower_mark_eV": -6.4, "upper_mark_eV": -0.6}, "Ni 3d": {"electrons_per_atom": 8.9, "centre_eV": -2.7, "lower_mark_eV": -4.0, "upper_mark_eV": -1.5}, "Ga 4s": {"electrons_per_atom": 1.1, "centre_eV": -6.73, "lower_mark_eV": -10.5, "upper_mark_eV": -2.3}, "Ga 4p": {"electrons_per_atom": 2.2, "centre_eV": -3.99, "lower_mark_eV": -8.9, "upper_mark_eV": -1.1}}, "states_at_the_fermi_level_per_eV_per_atom": 0.23, "mean_states_per_eV_per_atom_in_ranges_from_the_fermi_level": {"−1.5 to 0 eV": 0.36, "−0.3 to 0 eV": 0.19, "0 to 0.3 eV": 0.32, "0 to 1.5 eV": 0.43}, "shares_at_the_fermi_level_percent": {"Sc 3d": 42, "Ga 4p": 37, "Ga 4s": 13, "Ni 3d": 4, "the rest": 3}, "states_at_the_fermi_level_per_eV_per_atom_of_its_element": {"Sc 3d": 0.42, "Ni 3d": 0.18, "Ga 4s": 0.043, "Ga 4p": 0.12}}, "ground_state": {"method": "r²SCAN", "program": "our DFT code", "energy_above_hull_meV_per_atom": 10, "magnetic_order": "none"}, "notes_on_the_results": {"notes": ["Within 1.5 eV of the Fermi level the density of states, per eV and atom and averaged over about 0.1 eV, is highest (0.60) at the upper end of that range. Within 1.5 eV of the Fermi level it is lowest (0.17) at −0.10 eV."]}, "run_times": {"this_property": ["Our DFT code, r²SCAN single point with density of states (17 atoms, 6×6×6 k-mesh, 11×11×11 k-mesh for the density of states): 19 s on 16 vCPUs (AMD EPYC)."]}}